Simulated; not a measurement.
{"formula": "CaAg2Ga3", "space_group": "P6/mmm", "property": "plasma frequency and Fermi velocity", "method": {"name": "r²SCAN", "program": "The DFT code and BoltzTraP2 26.3.1", "known_error": "In our tests on 28 metals, its plasma frequencies missed the measured ones by 13% in the median and were mostly too high, most of all in the magnets Fe and FeSn, at 1.7 and 2.6 times the measured."}, "notes": ["BoltzTraP2 interpolated the bands from 363 irreducible k-points. The sums over the Fermi surface are at 300 K, without spin–orbit coupling. The plasma frequency is Drude's, unscreened. All electrons are taken to have one mean free path λ, which isn't calculated. Correlations that make electrons heavier are left out."], "values": {"plasma_frequency_eV": 6.22, "rms_fermi_velocity_1e5_m_per_s": 10.5, "resistivity_times_mean_free_path_1e-16_ohm_m2": 13.8, "lowest_plasma_frequency_eV": 6.19, "highest_plasma_frequency_eV": 6.29, "resistivity_times_mean_free_path_along_best_axis_1e-16_ohm_m2": 13.2, "resistivity_times_mean_free_path_along_worst_axis_1e-16_ohm_m2": 14.1}, "structure": {"cell": {"a": 5.471, "c": 4.43}, "sites": [["Ca", "1a", 0, 0, 0], ["Ag", "2c", "1/3", "2/3", 0], ["Ga", "3g", 0.5, 0, 0.5]], "relaxed_in": "r²SCAN", "starting_structure": "a calculated one from the Alexandria database"}, "ground_state": {"method": "r²SCAN", "program": "dft", "energy_above_hull_meV_per_atom": 63, "magnetic_order": "none"}, "notes_on_the_results": {"notes": ["The plasma frequency is 6.19 eV in the ab plane and 6.29 along c, with a root mean square of 6.22. On their own k-mesh, these sums have 0.26 states per eV and atom at the Fermi level.", "The resistivity times λ is 14.1 × 10⁻¹⁶ Ω m² in the ab plane and 13.2 along c, with a harmonic mean of 13.8."]}, "run_times": {"this_property": ["r²SCAN single point with band energies, 2 runs (6 atoms, 441 k-points): 19 s (bands at 72 k-points) and 20 s (bands at 152 k-points) on 4 vCPUs (AMD EPYC).", "r²SCAN single point with band energies, 3 runs (6 atoms, 441 k-points): from 8 s to 10 s (both of those: bands at 320 k-points) on 16 vCPUs (AMD EPYC), summing to 26 s.", "BoltzTraP2, band interpolation and Boltzmann transport, 3 runs (6 atoms, 6 bands): from 14 s (72 irreducible k-points) to 16 s (363 irreducible k-points) on 4 vCPUs (AMD EPYC), summing to 44 s.", "Together these used 12 vCPU-minutes."]}}